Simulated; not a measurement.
{"formula": "Ta4RhC2", "space_group": "Cmcm", "property": "electric field gradients and quadrupole couplings", "method": {"name": "r²SCAN", "program": "dft", "known_error": "In our tests on 74 crystals, 83 quadrupole couplings of various elements lay typically 10% from the measured ones, and within 25% four times in five, though small ones can be far off."}, "notes": ["The gradients are for atoms at rest. Vzz is the tensor's principal value of largest size. A coupling is the size of eQVzz/h, for the isotope's tabulated quadrupole moment Q (Stone, IAEA, INDC(NDS)-0833, 2021). A site's number counts its element's sites in the structure's order.", "Spin–orbit coupling is left out, which can move the gradients at and beside Ta. In our tests it moved some heavy elements' by next to nothing, and Bi's in Bi₂Se₃ by over half."], "caution": "Some of these results are doubtful; see the notes after them.", "values": {"sites": {"Ta1": {"Vzz_1e21_V_per_m2": 23.2, "asymmetry": 0.18, "Vzz_axis": "at 83° to its shortest bond (to C)", "isotope": "181Ta", "quadrupole_coupling_size_MHz": 1778, "highest_NQR_line_MHz": 380}, "Ta2": {"Vzz_1e21_V_per_m2": -13.0, "asymmetry": 0.4, "Vzz_axis": "along c", "isotope": "181Ta", "quadrupole_coupling_size_MHz": 995, "highest_NQR_line_MHz": 210}, "Ta3": {"Vzz_1e21_V_per_m2": -8.31, "asymmetry": 0.91, "Vzz_axis": "along c", "isotope": "181Ta", "quadrupole_coupling_size_MHz": 637, "highest_NQR_line_MHz": 124}, "Rh": {"Vzz_1e21_V_per_m2": 10.7, "asymmetry": 0.88}, "C": {"Vzz_1e21_V_per_m2": -0.3, "asymmetry": 0.28}}}, "structure": {"cell": {"a": 3.176, "b": 10.736, "c": 11.317}, "sites": [["Ta", "4a", 0, 0, 0], ["Ta", "4c", 0, 0.4176, 0.25], ["Ta", "8f", 0, 0.2646, 0.6068], ["Rh", "4c", 0, 0.1073, 0.25], ["C", "8f", 0, 0.3658, 0.0611]], "relaxed_in": "r²SCAN", "starting_structure": "a calculated one from the Alexandria database"}, "ground_state": {"method": "r²SCAN", "program": "dft", "energy_above_hull_meV_per_atom": 74, "magnetic_order": "none"}, "notes_on_the_results": {"notes": ["By Löwdin's projections, Ta1's d orbitals hold 3.81 electrons, and dxy + dx²−y² − (dxz + dyz)/2 − dz² is −0.12, with z along the axis of Vzz; Ta2's d orbitals hold 3.91 electrons, and dxy + dx²−y² − (dxz + dyz)/2 − dz² is +0.10, with z along the axis of Vzz; Ta3's d orbitals hold 3.90 electrons, and dxy + dx²−y² − (dxz + dyz)/2 − dz² is −0.06, with z along the axis of Vzz. These counts move charge from anions to cations, so they compare only between sites with like neighbours, and to about 0.03 electron. A positive imbalance makes Vzz more positive, but uneven p orbitals, which aren't counted, often outweigh it.", "At Rh and C, a coarser mesh of k-points may change the gradient by up to a quarter, or by 0.04 × 10²¹ V/m² where it is small.", "Where the asymmetry is near 1, Vzz's sign and axis say little."]}, "run_times": {"this_property": ["r²SCAN single point with electric field gradients, 2 runs (14 atoms): 12 s (576 k-points) and 16 s (960 k-points) on 16 vCPUs (AMD EPYC).", "r²SCAN single point (14 atoms, 576 k-points): 12 s on 16 vCPUs (AMD EPYC).", "Together these used 11 vCPU-minutes."]}}